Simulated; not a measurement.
{"material": "amorphous SiO₂/largely crystalline HfO₂ with an oxide layer of 75% Ce and 25% Ga", "family": "dipole layers between amorphous silica and largely crystalline hafnia", "design": {"dopant": "Ce", "codopant": "Ga", "share": 25}, "added_cations_1e14_per_cm2": {"Ce": 5.44, "Ga": 1.81}, "method": "Learned potentials made this structure. NEP89 quenched the two films, and PET-MAD relaxed them, and then, with every mass set to 25 u, melted the middle of the stack at 5000 K, held it at 3200 K for 4.5 ps, cooled it to 1400 K in 9 ps and then to 100 K, and relaxed it. r²SCAN at 500 eV (PAW, Γ point, dipole correction) then relaxed it for up to 12 steps, towards 0.12 eV/Å. Atoms tagged 0 stayed where the potentials put them, and those tagged 2 moved as one body. The undoped stacks' and crystalline oxides' values were calculated beforehand in the DFT code, with the same PAW files. A threshold shift is the vacuum step of a blank, which is the same stack with a layer of HfO₂, less this stack's.", "check_against_measurements": "This method missed its check: for six elements, differences between mean shifts were 0.32 V off, where 0.25 was allowed and predicting no change gives 0.44. That supports a large change's direction, and not its size. The other quantities are unchecked. No measured shift was compared for Ce. No measured shift was compared for Ga.", "limits": "There is no silicon channel, gate metal or fixed charge, and the layer was put at the interface by hand. The potentials have no explicit long-range electrostatics. PET-MAD's energies favour large dipoles more than r²SCAN's do, so it probably exaggerates differences between layers. The slab's free faces can set its gap. The melt's height is fixed by an assumed volume for each oxide, which the added thickness mostly repeats.", "note": "This is one small glass. Its step scatters from glass to glass by 0.6 to 1.2 V, depending on the layer, so only the mean of many is a prediction. A state's shares are as the DFT code divides it among the atoms, and another division would give other shares.", "zero_of_the_shifts": "The blank only adds HfO₂ to HfO₂, which should shift nothing, yet its vacuum step lies 0.26 ± 0.05 V from that of the stack with no layer, for an unknown cause. So the zero of these shifts is unsure by about that much, and those from the blank were mostly more negative than the measured ones.", "threshold_shift_of_all_cells_V": {"mean": -0.463, "standard_error": 0.065, "cells": 123, "mean_from_the_stack_with_no_layer": -0.201}, "r2SCAN": {"vacuum_step_hafnia_less_silica_eV": 0.283, "slab_gap_eV": 0.821, "highest_filled_state_shares": {"O": 0.94, "Si": 0.0, "Hf": 0.03, "Ga": 0.0, "Ce": 0.02}, "lowest_empty_state_shares": {"O": 0.04, "Si": 0.0, "Hf": 0.0, "Ga": 0.0, "Ce": 0.96}, "threshold_shift_V": -1.678, "largest_force_left_eV_per_angstrom": 0.119, "dopants": {"Ce": {"effective_coordination_number": 5.07, "oxygen_bond_angstrom": 2.23, "share_of_its_oxygens_on_Si": 0.37, "share_of_its_oxygens_on_Hf": 0.63}, "Ga": {"effective_coordination_number": 4.48, "oxygen_bond_angstrom": 1.893, "share_of_its_oxygens_on_Si": 0.2, "share_of_its_oxygens_on_Hf": 0.4}}, "Si_O_Si_bridges": 41, "oxygens_on_one_Si": 13, "O_O_bonds": 0}, "structure_from_the_learned_potentials": {"cell_angstrom": [10.5, 10.5, 29.0], "elements": "O O Si O Si O O O O O Si Si O O O O O O O Si O O Si O O O O O Si O O O O Si O Si O Si O O Si O O O Si O O O Si O Si Si Si Si Si O O O O O O O O O Si Si Si Si O Si O Si O O O Hf O O O O O O O Hf Hf O O O O O Hf Hf O O O O O O Hf Hf O O Hf O Hf O O Hf Hf O Hf Hf O O Hf O Hf O O Hf O O O O O O Hf O Hf O O Hf O O O Hf O Hf Hf O O Hf Hf O O Ga O O O O O O O O O O O Ce O Ce Ce Ce O Ce O Ce Ga", "tags": "11101100100001111100010011001010101110101001101101000000001100000111111121221212111222211121221111211111122112211222122221212222112211121122211211111111111111111111111", "positions_angstrom": [[0.824, 6.348, 17.173], [10.105, 4.281, 9.191], [1.282, 0.634, 9.27], [2.556, 7.418, 8.678], [2.035, 1.804, 12.081], [7.8, 0.371, 12.287], [2.048, 0.667, 7.851], [3.734, 3.728, 5.917], [1.368, 9.6, 9.795], [0.396, 8.59, 7.633], [4.088, 7.032, 8.328], [5.14, 9.681, 6.798], [4.251, 5.845, 7.24], [1.027, 1.11, 13.096], [4.306, 8.493, 11.623], [0.329, 7.079, 12.532], [0.205, 7.286, 9.898], [3.375, 5.524, 12.081], [7.866, 5.01, 7.528], [4.957, 4.532, 6.602], [5.914, 10.472, 8.0], [8.069, 0.1, 9.456], [1.022, 4.642, 8.491], [4.654, 8.32, 7.538], [5.815, 1.233, 13.886], [6.577, 8.888, 10.386], [7.579, 8.41, 7.829], [7.849, 2.363, 8.268], [0.667, 6.784, 14.09], [9.134, 9.117, 5.756], [1.93, 1.456, 10.481], [1.551, 3.405, 7.579], [7.384, 4.362, 9.881], [1.189, 8.236, 8.981], [4.484, 3.602, 13.695], [9.866, 7.072, 11.272], [4.235, 3.684, 10.581], [7.139, 3.821, 8.348], [10.024, 7.435, 15.022], [9.204, 5.132, 5.385], [2.847, 4.402, 11.024], [6.347, 9.361, 5.723], [3.873, 10.435, 6.125], [2.068, 4.938, 9.687], [7.62, 9.287, 11.987], [7.524, 7.031, 5.642], [6.204, 6.58, 11.825], [10.293, 1.153, 8.892], [2.306, 0.413, 6.267], [3.525, 1.469, 12.663], [7.704, 5.474, 5.98], [7.001, 9.549, 8.823], [0.225, 5.644, 5.773], [2.143, 3.384, 6.037], [7.676, 8.526, 6.203], [5.615, 3.677, 7.818], [6.231, 4.824, 5.573], [2.024, 1.841, 5.534], [5.007, 6.785, 9.606], [9.004, 2.575, 10.635], [0.423, 7.21, 5.317], [0.58, 5.734, 7.367], [1.295, 9.807, 5.602], [1.266, 4.502, 5.208], [0.193, 8.676, 6.042], [5.436, 7.651, 10.916], [8.993, 4.209, 10.352], [8.807, 1.558, 9.348], [9.184, 5.548, 11.259], [7.32, 1.634, 13.341], [1.903, 3.461, 11.996], [4.377, 1.984, 13.955], [9.273, 6.923, 21.957], [9.205, 8.47, 17.642], [7.523, 9.676, 23.731], [5.776, 8.387, 23.351], [4.454, 3.107, 19.529], [2.278, 4.403, 21.767], [5.965, 6.894, 18.701], [4.027, 1.993, 23.79], [7.591, 5.6, 20.133], [8.932, 0.876, 17.902], [7.112, 3.131, 19.478], [9.28, 3.144, 23.355], [0.525, 0.559, 22.256], [5.781, 4.395, 21.77], [0.529, 1.993, 23.784], [8.264, 1.986, 14.584], [3.48, 6.961, 17.393], [5.784, 9.977, 18.377], [9.274, 8.388, 23.349], [2.984, 5.102, 14.17], [4.02, 9.677, 23.725], [7.524, 7.235, 23.778], [2.327, 4.403, 18.31], [5.373, 1.768, 17.424], [4.024, 5.701, 20.202], [0.662, 5.58, 20.169], [7.525, 5.804, 22.251], [9.158, 10.073, 19.354], [7.521, 0.538, 20.186], [9.056, 5.039, 18.058], [5.654, 8.696, 19.808], [0.098, 2.95, 19.552], [5.659, 4.761, 19.528], [4.022, 7.237, 23.777], [4.025, 4.432, 23.723], [1.955, 3.343, 19.891], [2.43, 10.232, 19.262], [0.521, 9.678, 23.722], [4.024, 5.806, 22.251], [8.077, 6.872, 18.432], [0.484, 0.255, 20.098], [7.529, 1.991, 23.792], [4.026, 0.559, 22.263], [0.527, 4.434, 23.718], [5.21, 6.532, 16.672], [5.779, 9.646, 21.772], [2.276, 6.926, 21.953], [5.78, 3.141, 23.358], [2.278, 1.673, 21.969], [1.432, 9.125, 15.804], [5.775, 6.92, 21.961], [9.609, 10.178, 15.307], [2.273, 9.649, 21.767], [9.277, 4.398, 21.768], [2.278, 3.145, 23.353], [5.778, 1.67, 21.976], [4.888, 10.44, 16.425], [2.452, 1.838, 18.617], [9.276, 1.674, 21.971], [7.527, 0.556, 22.264], [3.207, 10.242, 17.414], [4.658, 6.114, 14.716], [5.192, 4.599, 17.499], [2.274, 8.389, 23.346], [3.662, 8.495, 19.724], [5.829, 1.452, 19.35], [0.524, 5.808, 22.245], [7.53, 4.432, 23.726], [9.269, 9.649, 21.77], [8.934, 3.963, 19.714], [3.756, 3.056, 17.364], [0.526, 7.238, 23.773], [4.197, 0.505, 20.207], [8.573, 1.01, 16.122], [2.279, 7.128, 14.179], [0.836, 5.175, 14.394], [2.778, 4.131, 15.874], [0.434, 2.377, 16.127], [3.72, 9.976, 14.621], [6.87, 8.68, 13.257], [7.089, 2.98, 12.452], [7.353, 6.806, 16.543], [7.038, 10.391, 15.996], [8.847, 8.356, 11.468], [3.78, 1.771, 15.477], [8.023, 8.615, 15.402], [5.399, 8.444, 15.841], [4.32, 8.257, 13.836], [5.71, 4.47, 11.902], [1.336, 0.485, 15.232], [1.155, 8.686, 18.636], [2.277, 6.753, 19.092], [7.795, 8.428, 19.732], [0.514, 4.353, 16.646], [0.425, 8.135, 16.93]]}, "structure_after_r2SCAN": {"cell_angstrom": [10.5, 10.5, 29.0], "elements": "O O Si O Si O O O O O Si Si O O O O O O O Si O O Si O O O O O Si O O O O Si O Si O Si O O Si O O O Si O O O Si O Si Si Si Si Si O O O O O O O O O Si Si Si Si O Si O Si O O O Hf O O O O O O O Hf Hf O O O O O Hf Hf O O O O O O Hf Hf O O Hf O Hf O O Hf Hf O Hf Hf O O Hf O Hf O O Hf O O O O O O Hf O Hf O O Hf O O O Hf O Hf Hf O O Hf Hf O O Ga O O O O O O O O O O O Ce O Ce Ce Ce O Ce O Ce Ga", "tags": "11101100100001111100010011001010101110101001101101000000001100000111111121221212111222211121221111211111122112211222122221212222112211121122211211111111111111111111111", "positions_angstrom": [[0.798, 5.915, 16.946], [10.111, 4.268, 9.18], [1.219, 0.63, 9.218], [2.556, 7.418, 8.678], [1.933, 1.746, 11.98], [7.89, 0.253, 12.157], [2.048, 0.667, 7.851], [3.734, 3.728, 5.917], [1.336, 9.613, 9.794], [0.396, 8.59, 7.633], [4.088, 7.032, 8.328], [5.14, 9.681, 6.798], [4.251, 5.845, 7.24], [0.81, 1.139, 12.911], [4.28, 8.37, 11.482], [0.44, 6.946, 12.459], [0.234, 7.23, 9.856], [3.435, 5.475, 12.018], [7.866, 5.01, 7.528], [4.957, 4.532, 6.602], [5.914, 10.472, 8.0], [8.055, 0.092, 9.456], [1.022, 4.642, 8.491], [4.654, 8.32, 7.538], [5.759, 0.898, 13.529], [6.618, 8.818, 10.347], [7.579, 8.41, 7.829], [7.849, 2.363, 8.268], [0.626, 6.418, 13.995], [9.134, 9.117, 5.756], [1.808, 1.57, 10.365], [1.551, 3.405, 7.579], [7.398, 4.336, 9.881], [1.189, 8.236, 8.981], [4.413, 3.213, 13.527], [9.923, 6.986, 11.24], [4.343, 3.64, 10.555], [7.139, 3.821, 8.348], [9.981, 7.081, 14.896], [9.204, 5.132, 5.385], [2.957, 4.348, 10.95], [6.347, 9.361, 5.723], [3.873, 10.435, 6.125], [2.099, 4.89, 9.673], [7.661, 9.179, 11.897], [7.524, 7.031, 5.642], [6.202, 6.488, 11.767], [10.24, 1.106, 8.776], [2.306, 0.413, 6.267], [3.344, 1.139, 12.51], [7.704, 5.474, 5.98], [7.001, 9.549, 8.823], [0.225, 5.644, 5.773], [2.143, 3.384, 6.037], [7.676, 8.526, 6.203], [5.615, 3.677, 7.818], [6.231, 4.824, 5.573], [2.024, 1.841, 5.534], [5.086, 6.723, 9.521], [9.044, 2.537, 10.611], [0.423, 7.21, 5.317], [0.58, 5.734, 7.367], [1.295, 9.807, 5.602], [1.266, 4.502, 5.208], [0.193, 8.676, 6.042], [5.47, 7.57, 10.844], [8.997, 4.168, 10.338], [8.796, 1.539, 9.327], [9.207, 5.484, 11.263], [7.28, 1.431, 13.2], [2.049, 3.425, 12.022], [4.318, 1.59, 13.731], [9.303, 6.452, 21.635], [9.184, 8.046, 17.382], [7.553, 9.204, 23.408], [5.806, 7.916, 23.028], [4.464, 2.644, 19.224], [2.307, 3.932, 21.445], [5.977, 6.414, 18.396], [4.057, 1.522, 23.467], [7.618, 5.128, 19.81], [8.978, 0.345, 17.649], [7.126, 2.657, 19.156], [9.309, 2.673, 23.033], [0.554, 0.088, 21.934], [5.811, 3.924, 21.448], [0.559, 1.522, 23.462], [8.087, 1.818, 14.513], [3.495, 6.506, 17.02], [5.822, 9.483, 18.087], [9.304, 7.916, 23.027], [2.831, 4.647, 13.993], [4.05, 9.206, 23.402], [7.554, 6.764, 23.455], [2.395, 3.974, 18.02], [5.386, 1.301, 17.162], [4.06, 5.244, 19.886], [0.701, 5.078, 19.846], [7.555, 5.333, 21.928], [9.202, 9.565, 19.087], [7.543, 0.051, 19.877], [9.023, 4.569, 17.744], [5.685, 8.202, 19.521], [0.119, 2.626, 18.92], [5.674, 4.286, 19.219], [4.052, 6.766, 23.454], [4.055, 3.961, 23.4], [1.947, 2.903, 19.562], [2.446, 9.776, 18.986], [0.55, 9.207, 23.399], [4.053, 5.335, 21.928], [8.08, 6.412, 18.122], [0.518, -0.117, 19.801], [7.559, 1.52, 23.469], [4.055, 0.088, 21.94], [0.556, 3.963, 23.396], [5.239, 6.062, 16.376], [5.809, 9.174, 21.45], [2.306, 6.454, 21.63], [5.809, 2.67, 23.035], [2.308, 1.202, 21.646], [1.319, 8.849, 15.612], [5.804, 6.448, 21.638], [9.566, 9.896, 14.884], [2.302, 9.178, 21.444], [9.307, 3.927, 21.445], [2.308, 2.674, 23.031], [5.808, 1.199, 21.653], [4.898, 9.986, 16.177], [2.45, 1.408, 18.26], [9.306, 1.203, 21.649], [7.556, 0.085, 21.941], [3.252, 9.747, 17.173], [4.676, 5.611, 14.418], [5.192, 4.138, 17.176], [2.304, 7.918, 23.024], [3.686, 8.034, 19.417], [5.856, 0.968, 19.07], [0.554, 5.337, 21.923], [7.559, 3.96, 23.403], [9.299, 9.178, 21.448], [8.928, 3.487, 19.417], [3.779, 2.584, 17.086], [0.555, 6.767, 23.45], [4.201, 0.058, 19.891], [8.705, 0.748, 15.888], [2.238, 6.674, 14.223], [0.696, 4.789, 14.167], [2.589, 3.537, 15.589], [0.034, 1.87, 15.91], [3.695, 9.562, 14.372], [6.855, 8.555, 13.102], [7.071, 2.819, 12.358], [7.361, 6.379, 16.243], [7.059, 10.091, 15.748], [8.908, 8.255, 11.424], [3.792, 1.326, 15.255], [7.966, 8.319, 15.199], [5.434, 8.014, 15.542], [4.206, 7.81, 13.649], [5.721, 4.388, 12.077], [1.207, 0.182, 14.942], [1.116, 8.249, 18.411], [2.319, 6.305, 18.796], [7.803, 7.925, 19.466], [0.44, 3.88, 16.543], [0.411, 7.713, 16.699]]}, "run_times": ["melt and quench of 2 cells with the learned potential PET-MAD, 64 runs (167 atoms): 2,063 to 5,001 s each on 4 vCPUs (AMD EPYC, Intel Xeon).", "r²SCAN relaxation, 128 runs (167 atoms): 434 to 13,799 s each on 16 vCPUs (AMD EPYC, Intel Xeon).", "HSE06 single point, 4 runs (167 atoms): 563 to 1,136 s each on 16 vCPUs (AMD EPYC, Intel Xeon)."]}